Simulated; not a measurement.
{"formula": "GeSb2Te4", "space_group": "Pbam", "property": "effective masses", "method": {"name": "r²SCAN+rVV10 without spin–orbit coupling or phonons, as the bare bands' conductivity masses, averaged over each edge's carriers at 300 K", "program": "The DFT code and BoltzTraP2 26.3.1"}, "notes": ["A carrier's mass is the harmonic mean over directions.", "The distance to the next band is the least at one k-point, among the states within 0.1 eV of the edge.", "Spin–orbit coupling on its heavy atoms can change the masses markedly.", "Spin–orbit coupling splits a degenerate valence top, and can make the holes' density-of-states mass lighter.", "Coordinates of k are in the reciprocal axes of the conventional cell.", "The remaining notes are on the crystal's structure and ground state.", "Without spin–orbit coupling, a narrow gap in r²SCAN+rVV10 of a compound of Sb, Te, Hg or Tl can be too wide as well as too narrow."], "caution": "Some of these results are doubtful; see the notes after them.", "values": {"electron_mass_mₑ": 0.31, "electron_masses_by_direction_mₑ": {"along b": 0.21, "along c": 0.38, "along a": 0.42}, "electron_density_of_states_mass_mₑ": 0.5, "effective_density_of_conduction_states_at_300_K_per_cm3": 8.8e+18, "conduction_bottom_at": "near k = (0, 0, 0.4)", "distance_to_the_next_conduction_band_eV": 0.42, "hole_mass_mₑ": 0.39, "hole_masses_by_direction_mₑ": {"along c": 0.25, "along a": 0.29, "along b": 6.4}, "hole_density_of_states_mass_mₑ": 1.7, "effective_density_of_valence_states_at_300_K_per_cm3": 5.4e+19, "valence_top_at": "near k = (0.5, 0.5, 0.15)", "distance_to_the_next_valence_band_eV": 0.0}, "structure": {"cell": {"a": 8.022, "b": 14.026, "c": 4.152}, "sites": [["Ge", "2a", 0, 0, 0], ["Sb", "4h", 0.1686, 0.3593, 0.5], ["Te", "4g", 0.1021, 0.8003, 0], ["Te", "4h", 0.2444, 0.0512, 0.5]], "relaxed_in": "r²SCAN+rVV10", "starting_structure": "a calculated one from the Alexandria database"}, "ground_state": {"method": "r²SCAN+rVV10", "program": "dft", "energy_above_hull_meV_per_atom": 83, "magnetic_order": "none"}, "notes_on_the_results": {"notes": ["Two bands meet at the valence top.", "The gap of these bands, 0.14 eV, is well under HSE06's with spin–orbit coupling, 0.38, so a light band's mass is probably too light.", "The remaining notes are on the crystal's structure and ground state.", "Another structure of this formula, one from Alexandria in space group R-3m, whose strongest bonds, judged by their lengths, form layers, lies 75 meV per atom below the crystal."], "on_the_method": {"known_error": "These bands' gap is far from HSE06's, which our tests don't cover, and a light band's mass can then be off by a factor of two or more."}}, "run_times": {"this_property": ["r²SCAN+rVV10 single point with band energies, 6 runs (14 atoms, 60 k-points): from 11 s (bands at 32 k-points) to 36 s (bands at 320 k-points) on 16 vCPUs (AMD EPYC), summing to 2.8 min.", "r²SCAN+rVV10 single point with band energies (14 atoms, 60 k-points, bands at 2 k-points): 19 s on 4 vCPUs (AMD EPYC).", "BoltzTraP2, band interpolation and Boltzmann transport (14 atoms, 4 bands, 677 irreducible k-points): 10 s on 4 vCPUs (AMD EPYC).", "Together these used 47 vCPU-minutes."]}}